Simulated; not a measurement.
{"formula": "CaYMgAl", "space_group": "F-43m", "property": "Bader charges", "method": {"name": "r²SCAN, with Bader's analysis of the density", "program": "our DFT code", "known_error": "In our tests on over 100 crystals, our DFT code's and VASP's mean charges of an element differed by 0.01 e in the median, and by about 0.3 e at most, in perchlorates, where our DFT code's match a calculation with all the electrons."}, "notes": ["A Bader charge is not an oxidation state: in a salt it's usually smaller, and in an alloy it also counts how the atoms share the space.", "Our own script averages the atoms' charges, and gives any maximum of the density on a bond between two like atoms of a non-metal or metalloid to those atoms.", "Electrons between the atoms, as in an electride, count as an atom's unless the density has a maximum there."], "structure": {"cell": {"a": 7.482}, "sites": [["Ca", "4a", 0, 0, 0], ["Y", "4b", 0.5, 0.5, 0.5], ["Mg", "4c", 0.25, 0.25, 0.25], ["Al", "4d", 0.75, 0.75, 0.75]], "relaxed_in": "r²SCAN", "starting_structure": "a calculated one from the Alexandria database"}, "values": {"mean_charges_e": {"Ca": 1.25, "Y": 1.18, "Mg": -0.12, "Al": -2.31}, "mean_basin_volumes_Å3": {"Ca": 15.2, "Y": 21.8, "Mg": 23.8, "Al": 43.9}}, "ground_state": {"method": "r²SCAN", "program": "our DFT code", "energy_above_hull_meV_per_atom": 64, "magnetic_order": "none"}, "run_times": {"this_property": ["Our DFT code, r²SCAN single point with Bader charges (4 atoms, 2,000 k-points): 8 s on 4 vCPUs (AMD EPYC)."]}}